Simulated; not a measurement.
{"formula": "CaWO4", "space_group": "I4_1/a", "property": "point defect", "of": {"defect": "W on Ca's site"}, "method": {"name": "HSE06 supercell at one k-point, with the atoms held where r²SCAN left them after a search in PBEsol, and corrected for its size", "program": "VASP 6.6.1, with our DFT code for the band gap and the permittivities, and pydefect 0.10.1 for the correction", "known_error": "This sort of defect wasn't checked systematically, but donors' levels deeper than 0.1 eV were 0.3 eV from measured ones on average, and anion vacancies' 0.5 eV."}, "notes": ["Charges from +4 to −4 were calculated, in a supercell of 60 atoms whose images lie 10.0 Å apart. There, at one mean-value k-point, away from Γ, VASP relaxed 40 defect structures with PBEsol, and then, with r²SCAN, the best at each charge that the defect held. A relaxation stops, often at its first step in the second functional, once it is predicted to gain under 4 meV more in the first or 8 meV in the second, and that gain is counted. One that runs out of steps may have up to 50 meV left. The size correction (after Kumagai and Oba) uses a static permittivity of 9.3 to 10.9 by axis.", "Where W has a partly filled d or f shell, its levels are less sure, since its structures and spins are r²SCAN's, and a hybrid too can misplace such a shell.", "Each charge's spin was chosen in PBEsol, at a k-point that splits degenerate levels, so a higher one may be the true one. Places off the site weren't searched at a charge of +4, and so small an ion may lie lower at one. Only the nearest neighbours are listed, so longer bonds may be left out.", "In such a compound of W, HSE06's gap may be too wide as well as too narrow, and the levels' depths err with it.", "The remaining notes are on the crystal's structure and ground state.", "In a wide-gap oxide of Ti, V, Nb, Ta, Mo or W, the gap in r²SCAN is typically 0 to 15% below the measured edge of absorption, by our tests."], "caution": "Some of these results are doubtful; see the notes after them.", "structure": {"origin_choice": 2, "cell": {"a": 5.243, "c": 11.342}, "sites": [["Ca", "4a", 0, 0.25, 0.125], ["W", "4b", 0, 0.25, 0.625], ["O", "16f", 0.1533, 0.0086, 0.711]], "relaxed_in": "r²SCAN", "starting_structure": "a measured one from the Crystallography Open Database"}, "values": {"host_band_gap_eV": 5.69, "stable_charges": null, "transition_levels": [{"charges": "+4/+3", "above_valence_band_eV": 1.42, "below_conduction_band_eV": 4.27}, {"charges": "+3/+2", "above_valence_band_eV": 2.81, "below_conduction_band_eV": 2.88}, {"charges": "+2/+1", "above_valence_band_eV": 4.1, "below_conduction_band_eV": 1.59}, {"charges": "+1/-1", "above_valence_band_eV": null, "below_conduction_band_eV": null}, {"charges": "-1/-3", "above_valence_band_eV": null, "below_conduction_band_eV": null}]}, "ground_state": {"method": "r²SCAN", "program": "our DFT code", "energy_above_hull_meV_per_atom": 0, "magnetic_order": "none"}, "notes_on_the_results": {"notes": ["VASP then ran HSE06 on nine of the defect's structures and on the perfect cell, with the atoms held. Those are the states that were stable in r²SCAN or might become so, and the hybrid hasn't tested any other charge. The valence-band top is the perfect cell's highest level, moved by r²SCAN's step from its k-point to the true top, and the gap of 5.7 eV is HSE06's by our DFT code. These values leave out spin–orbit coupling, which narrows the ground state's gap by 0.04 eV.", "The study in r²SCAN has these doubts. The closed shell at a charge of 0 came out unstable beside a stable open one, from whose structure it wasn't started. So a lower form or spin of it may have been missed, and its energy and levels aren't settled. The closed shell at a charge of −2 came out unstable beside a stable open one, from whose structure it wasn't started. So a lower form or spin of it may have been missed, and its energy and levels aren't settled. The hybrid ran only on its structures, so a level beside a charge of 0 and −2 isn't settled here either.", "As the Fermi level rises through the gap, the defect's charge seems to go from +4 to +3, then +2, then +1, then −1, then −3. (+4/+3) lies 1.42 eV above the valence-band top and 4.27 eV below the conduction-band bottom. (+3/+2) lies 2.81 eV above the valence-band top and 2.88 eV below the conduction-band bottom. (+2/+1) lies 4.10 eV above the valence-band top and 1.59 eV below the conduction-band bottom. (+1/−1) isn't settled, and came out 4.19 eV above the valence-band top and 1.50 eV below the conduction-band bottom. It takes more than one electron at once (negative U), and there the charge 0 lies 0.15 eV higher. (−1/−3) isn't settled, and came out 4.95 eV above the valence-band top and 0.74 eV below the conduction-band bottom. It takes more than one electron at once (negative U), and there the charge −2 lies 0.23 eV higher.", "Counting from the valence-band top, the study from r²SCAN's energies, in the same gap, has (+4/+3) at 1.62 eV; (+3/+2) at 2.79 eV; (+2/+1) at 4.06 eV; (+1/−1) at 4.21 eV; (−1/−3) at 4.92 eV. Not all of that study's levels are settled.", "At a charge of +4, it has 8 O at 1.97 to 2.19 Å, where Ca had 8 O at 2.44 to 2.47 Å. At a charge of +3, with one unpaired electron and 89% of the atoms' spin on one W, it has 8 O at 2.12 Å, where Ca had 8 O at 2.44 to 2.47 Å. At a charge of +2, with two unpaired electrons and 87% of the atoms' spin on one W, it has 8 O at 2.16 to 2.21 Å, where Ca had 8 O at 2.44 to 2.47 Å. At a charge of +1, with one unpaired electron and 76% of the atoms' spin on one W, it has 8 O at 2.19 to 2.28 Å, where Ca had 8 O at 2.44 to 2.47 Å. At a charge of −1, with one unpaired electron and 80% of the atoms' spin on one W, it has 4 O at 1.92 to 2.16 Å, where Ca had 8 O at 2.44 to 2.47 Å (of which 4 O are now 3.22 to 3.50 Å away), and lies 1.3 Å off the site.", "The remaining notes are on the crystal's structure and ground state.", "An estimate puts this formula's other structure higher. It rests on a stored DFT result in our DFT code's r²SCAN+rVV10, shifted by a fit to the scale of our DFT code's r²SCAN. Only the shift depends on a structure that a learned potential relaxed."]}, "run_times": {"this_property": ["Our DFT code, r²SCAN single point (12 atoms, 75 k-points): 6 s on 4 vCPUs (AMD EPYC).", "Our DFT code, HSE06 single point with band energies (12 atoms, 32 k-points, bands at 1 k-point): 16 s on 16 vCPUs (AMD EPYC).", "Our DFT code, r²SCAN single point with band energies (12 atoms, 128 k-points, bands at 4 k-points): 9 s on 4 vCPUs (AMD EPYC).", "Our DFT code, r²SCAN DFPT Γ-point phonons, permittivity and Born charges with their ground state (12 atoms, 75 k-points, further k-points of its own for the field's response): 15 s on 16 vCPUs (AMD EPYC).", "pydefect, finite-size charge corrections, 49 runs: 2 to 4 s each on 4 vCPUs, summing to 1.8 min.", "Its runs, timed or not, include those on the perfect crystal, and the semilocal search for the defect's structures."]}}